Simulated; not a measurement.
{"formula": "Cs2CdH4", "space_group": "Pnma", "property": "orbital make-up of the electronic states", "method": {"name": "r²SCAN, with Löwdin's projections of the states", "program": "our DFT code", "known_error": "In our tests on 61 crystals, our DFT code and VASP agreed within 0.05 eV on a centre and 1 point on a share nine times in ten, but another choice of orbitals often changes a share by 10 to 60% of itself, and typically moves a centre by 0.1 eV, or by 0.3 for an early metal's d and 0.7 for a metal's p."}, "notes": ["Our DFT code projects the states on free atoms' orbitals, made orthogonal by Löwdin's method, and our own script averages over energy, so counts and shares are approximate.", "A shell's centre is the mean energy of the middle 80% of its filled states, over all its element's atoms, and its marks are the means around their 10% and 90% points. Its count includes its share of the bonds, so a formally empty shell has one too.", "In our tests against measurement (in arXiv:1505.05245 and arXiv:2007.11150), r²SCAN put the d states of Zn and Cd 1.6 to 3.2 eV too high.", "Energies are from the valence-band top, and states are counted down to −12 eV, or −17 for Cs 5p and Cd 4d. A shell may have gaps between its marks, so its centre is a mean and needn't be a level. Weight in a distant band can pull a mark far out, and the centre too.", "The shares of the highest filled and the lowest empty state are means over any states that are degenerate with them. Those within 0.3 eV can differ, since a flatter band nearby can outweigh that state.", "The empty d shell of Cs isn't projected on, so the other atoms' shares take in part of that weight.", "These states are calculated without spin–orbit coupling, which would split Cs 5p.", "The remaining notes are on the crystal's structure and ground state.", "The gap in r²SCAN is typically 20 to 30% too narrow, by our tests."], "caution": "Some of these results are doubtful; see the notes after them.", "structure": {"cell": {"a": 8.782, "b": 6.522, "c": 11.495}, "sites": [["Cs", "4c", 0.0169, 0.25, 0.1887], ["Cs", "4c", 0.3369, 0.25, 0.9062], ["Cd", "4c", 0.2596, 0.25, 0.5825], ["H", "4c", 0.1935, 0.25, 0.4305], ["H", "4c", 0.4672, 0.25, 0.5937], ["H", "8d", 0.1826, 0.0198, 0.6526]], "relaxed_in": "r²SCAN", "starting_structure": "a calculated one from the Open Quantum Materials Database"}, "values": {"filled_shells": {"Cs 5p": {"electrons_per_atom": 6.0, "centre_eV": -7.55, "lower_mark_eV": -7.9, "upper_mark_eV": -7.2}, "Cd 4d": {"electrons_per_atom": 10.0, "centre_eV": -6.57, "lower_mark_eV": -6.8, "upper_mark_eV": -6.1}, "H 1s": {"electrons_per_atom": 1.6, "centre_eV": -0.89, "lower_mark_eV": -4.6, "upper_mark_eV": -0.1}}, "shares_within_0.3_eV_of_the_valence_band_top_percent": {"H 1s": 85, "Cd 4d": 5, "the rest": 10}, "shares_within_0.3_eV_of_the_conduction_band_bottom_percent": {"H 1s": 5, "the rest": 95}, "shares_of_the_highest_filled_state_percent": {"H 1s": 87, "Cd 4d": 5, "the rest": 8}, "shares_of_the_lowest_empty_state_percent": {"H 1s": 3, "the rest": 97}}, "ground_state": {"method": "r²SCAN", "program": "our DFT code", "energy_above_hull_meV_per_atom": 0, "magnetic_order": "none"}, "notes_on_the_results": {"notes": ["The highest energy at which Cs 5p holds most of the states is −7.20 eV, and the next band begins 0.40 eV above that.", "The rest of the states lies in shells that aren't named, such as most elements' outer s, or in no orbital, as between the atoms. At the conduction-band bottom it is so large that the named shells are a poor description. Most metals' empty p shells aren't projected on, so their neighbours' counts and shares take in part of that weight."]}, "run_times": {"this_property": ["Our DFT code, r²SCAN single point with density of states (28 atoms, 36 k-points, 315-point k-mesh for the density of states): 25 s on 16 vCPUs (AMD EPYC)."]}}